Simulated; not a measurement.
{"property": "capture of carriers at a defect's level", "host": "wurtzite GaN", "formula": "GaN", "space_group": "P6_3mc", "defect": "Mg on a site of Ga next to Sc on a site of Ga", "symbol": "Mg_Ga–Sc_Ga", "level": "(0/-1)", "series": ["Capture at the levels of Mg_Ga–Sc_Ga in wurtzite GaN", "Capture at the (0/-1) level of Mg_Ga in wurtzite GaN, alone and with a neighbouring defect", "Capture at the (0/-1) level of Sc_Ga in wurtzite GaN, alone and with a neighbouring defect"], "method": "Every value is calculated by DFT, and not measured, in our plane-wave PAW DFT code. Each is under its method's name: the screened hybrid HSE06; DD-r²SCAN, which is r²SCAN with a share of 1/ε∞ = 0.184 of unscreened exact exchange; the middle-range hybrid HISS; or plain r²SCAN, whose gap is too narrow. The cell has 156 sites, on r²SCAN's lattice, with one mean-value k-point and smooth cutoffs centred on 480 eV (HSE06 and HISS) and 510 eV (DD-r²SCAN and r²SCAN). Each charge's start came from a search of many sites, shapes and spins in r²SCAN and HSE06, on an earlier build. HSE06 relaxed those starts. To find two states that a downhill path joins, one charge's structure is then given the other charge and relaxed. Each method relaxed both states at those spins, and followed each along the line through the minima, with closed shells kept unpolarised. Lower electronic states were searched for at both minima's structures, and not at the other points. The points take a looser SCF tolerance than the default, which moved a test's energy by under 0.2 meV. Where the carrier leaves its orbital on the defect, the difference of the two curves is extended as a straight line. Levels have Kumagai and Oba's correction (Phys. Rev. B 89, 195205), and count from that method's own band edges. The ions beyond the cell are added, as a second vibration that a point charge displaces, to the relaxation energies, Huang–Rhys factors, light, barriers and cross-sections. Cross-sections follow Alkauskas, Yan and Van de Walle (Phys. Rev. B 90, 075202), on each method's anharmonic curves. All take HSE06's electron–phonon coupling with the bands within 26 meV of the edge, uncorrected for the cell's charge, and a point charge's Sommerfeld factor at HSE06's harmonic mean mass. That analysis is by our own code. There is no spin–orbit coupling, dispersion term, vibrational entropy or narrowing of the gap by vibrations.", "lab_check": {"result": "This kind missed most of the marks that were set before it was compared with measurements. Only its levels passed. The figures are HSE06's, mostly for Si, Ge and GaN, and no gate oxide or silicon nitride was checked.", "levels": "Passed in HSE06 and DD-r²SCAN, and missed in the other two. 55 of 57 were found, and missed by 0.13 eV on average (10% of the gap), and by up to 0.67. DD-r²SCAN's missed by 0.13, HISS's by 0.18 and r²SCAN's by 0.28. Differences within a host missed by 0.14 eV, which is 90% of their mean size, though those over 0.2 eV had the right sign in 93% of pairs. The only three in oxides (Ga₂O₃ and ZnO) were all about 0.4 eV too shallow (34 to 71% of their depth). HSE06's gaps of GaN and AlN are 8% too narrow, and the other hybrids' 5 to 16% too wide. Oxides' gaps may be further off.", "relaxation_energies": "Missed. 20 were too large by 0.17 eV on average (53% of the measured mean), as an offset and not a factor, and the other hybrids' were larger still. In GaN about 0.07 eV of that comes from how the measured ones are defined. Changes within a host were good to 28%, and those over 0.1 eV had the right sign in 96% of pairs. Ten phonon energies were 37% too low, largely as they leave out the ions beyond the cell.", "light": "Missed. All 16 energies were too low, by 0.45 eV on average (17%; DD-r²SCAN's missed by 12% and HISS's by 11%) and by up to 1.3 in ZnO, though changes over 0.2 eV within a host all had the right sign. Ten widths in GaN were within 11% on average, but their order was unreliable.", "cross_sections": "Missed badly. 30 of 44 got a value. The 16 that release under three times their relaxation energy were off by a median factor of 10, and by up to 10⁵. The other 14 were off by a median factor of about 6,000, and by up to 10¹⁰ or more, nearly all too low, as were all 7 at attractive centres.", "barriers": "Missed. The cross-sections' own had a value for only 11, which missed by 0.02 eV on average, or as much as their size. Of the 16 classical barriers on the curves, 8 were under 0.1 eV, and the rest were 0.12 to 2.3 eV. So a high barrier or a small cross-section here doesn't show that the real capture is slow."}, "known_error": "A random sample, of 69 levels of 25 defects, was repeated in HSE06 in a cell about twice as large, at one k-point. In gaps over 2 eV the levels moved by 0.3% of the gap on average, the relaxation energies by 1.5% of their mean and the barriers by 5% of theirs. In narrower gaps those were 1.3%, 7% and 27%, the last mostly in a few cases. Cross-sections typically moved under twofold, but at worst by over 10⁵ (in Ge). By the later, fuller set of those repeats, about one in nine distances between the minima, and one in seven Huang–Rhys factors, moved by 10% or more. Searching 26 crossings in all coordinates changed their barriers by about 20% of their mean, and lowered 5 by over 0.1 eV. In a small cell, VASP's HSE06 repeated 172 sums of the two relaxation energies to 0.3% of their mean in the wider gaps, and to 0.5% in the narrower. In one more it ended in another electronic state, and was 55% higher. A barrier that rests on an extended curve is rough. Searching 61 defects again, with three times the random moves, found a lower state at 7 of their 183 stable charges (4%).", "definitions": "Q is the mass-weighted distance along the straight line from the higher charge's minimum (x = 0) to the lower's (x = 1). A charge's relaxation energy is its energy at the other's structure above its own minimum. Its phonon energy is from the cell's curvature along Q about that minimum, and its Huang–Rhys factor counts the phonons in its relaxation. A barrier on the curves is the least classical energy at which the two states meet, with the carrier at its band's edge. Tunnelling or a crossing off the line can make a real activation energy far lower, and a repulsive centre's field adds to it. Marcus's is (released − λ)²/4λ, for the mean relaxation energy λ, where the two are within twofold. A capture is inverted if it releases more than the final charge's relaxation energy. Light's energies are vertical ones, between the level and that band's edge. They're given where they lie in the gap and both charges keep the carrier on the defect, and don't show that it glows. A width is at half height, for a Gaussian. It takes one vibration along the line for all those in the cell, and so is narrower than they would give wherever soft and stiff ones both take part. A cross-section is for direct capture by many phonons alone, into one final structure, and is the coefficient over √(3kT/m), with the density-of-states mass. It leaves out capture through excited or hydrogen-like states, other vibrations, Auger capture and light, so a real one can be far larger. The carrier is taken to be in its band, though many oxides trap holes by themselves. A host's atom between the sites, with an empty site beside it, has sometimes just swung aside by about 1 Å, with its bonds whole. A small v is a vacancy.", "band_gap_eV": {"HSE06": 3.21, "DD-r²SCAN": 3.69, "HISS": 4.06, "r²SCAN": 2.36}, "level_above_valence_band_eV": {"HSE06": 0.13, "DD-r²SCAN": 0.38, "HISS": 0.45}, "distance_between_the_minima_u½Å": {"HSE06": 1.36, "DD-r²SCAN": 1.59, "HISS": 1.83}, "longest_move_of_an_atom_Å": {"HSE06": 0.1, "DD-r²SCAN": 0.11, "HISS": 0.14}, "part_of_each_relaxation_energy_from_ions_beyond_the_cell_eV": 0.14, "states": [{"charge": 0, "net_spin_μB": 1, "structure_in_HSE06": "One Mg lies on a 4-fold site of Ga, with 4 N at 2.01 to 2.21 Å. One Sc lies on a 4-fold site of Ga, with 4 N at 2.05 to 2.06 Å. Those two atoms are 3.17 Å apart.", "relaxation_is_a_rough_one_from_an_extended_curve_in": "HSE06, DD-r²SCAN and HISS", "relaxation_energy_eV": {"HSE06": 0.4, "DD-r²SCAN": 0.41, "HISS": 0.65}, "phonon_energy_meV": {"HSE06": 27, "DD-r²SCAN": 32, "HISS": 37}, "Huang_Rhys_factor": {"HSE06": 11.0, "DD-r²SCAN": 9.7, "HISS": 15.0}}, {"charge": -1, "net_spin_μB": 0, "structure_in_HSE06": "One Mg lies on a 4-fold site of Ga, with 4 N at 2.04 Å. One Sc lies on a 4-fold site of Ga, with 4 N at 2.02 to 2.07 Å. Those two atoms are 3.22 Å apart.", "relaxation_energy_eV": {"HSE06": 0.54, "DD-r²SCAN": 0.68, "HISS": 0.88}, "phonon_energy_meV": {"HSE06": 43, "DD-r²SCAN": 44, "HISS": 46}, "Huang_Rhys_factor": {"HSE06": 11.0, "DD-r²SCAN": 14.0, "HISS": 18.0}}], "electron_capture": {"reaction": "Mg_Ga–Sc_Ga(0) + e⁻ → Mg_Ga–Sc_Ga(-1)", "centre": "neutral", "energy_released_eV": {"HSE06": 3.08, "DD-r²SCAN": 3.31, "HISS": 3.61}, "Marcus's_barrier_eV": {"HSE06": "over 2.5", "DD-r²SCAN": "over 2.5", "HISS": "over 2.5"}, "emitted_light_eV": {"HSE06": 2.54, "DD-r²SCAN": 2.63, "HISS": 2.73}, "its_width_at_0_K_eV": {"HSE06": 0.45, "DD-r²SCAN": 0.47, "HISS": 0.5}, "doubts_on_the_cross_section": "In HSE06 the capture releases over three times its relaxation energy, where one vibration gives far too little, and other routes usually take over. The coupling along the line is very weak, as it is where symmetry forbids it, so other vibrations, or a band just past the edge, may carry the capture.", "direct_multiphonon_cross_section_at_300_K_cm²": {"HSE06": "under 1e-24", "DD-r²SCAN": "under 1e-24", "HISS": "under 1e-24"}, "in_HSE06": {"coupling_eV_per_u½Å": 0.0017, "coupling_taken_at": "Mg_Ga–Sc_Ga(0)", "Sommerfeld_factor_at_300_K": 1.0}}, "hole_capture": {"reaction": "Mg_Ga–Sc_Ga(-1) + h⁺ → Mg_Ga–Sc_Ga(0)", "centre": "attractive", "energy_released_eV": {"HSE06": 0.13, "DD-r²SCAN": 0.38, "HISS": 0.45}, "barrier_rests_on_an_extended_curve_in": "HSE06, DD-r²SCAN and HISS", "barrier_on_the_curves_eV": {"HSE06": 0.05, "DD-r²SCAN": 0.0, "HISS": 0.02}, "Marcus's_barrier_eV": {"HSE06": 0.06, "DD-r²SCAN": 0.01, "HISS": 0.03}, "absorbed_light_that_frees_the_carrier_eV": {"HSE06": 0.67, "DD-r²SCAN": 1.06, "HISS": 1.33}, "doubts_on_the_cross_section": "An attractive centre often captures much faster through its hydrogen-like states.", "direct_multiphonon_cross_section_at_300_K_cm²": {"HSE06": 6.1e-16, "DD-r²SCAN": 5.5e-15, "HISS": 3e-15}, "its_range_among_the_hybrids_in_decades": 1.0, "in_HSE06": {"coupling_eV_per_u½Å": 0.0067, "coupling_taken_at": "Mg_Ga–Sc_Ga(0)", "Sommerfeld_factor_at_300_K": 12.0, "coefficient_at_300_K_cm³_per_s": 6.1e-09, "cross_section_cm²": {"150 K": 9.9e-16, "450 K": 4.8e-16}, "its_activation_energy_near_300_K_eV": -0.02}}, "agreement_between_methods": {"the_level_lies": {"in the gap's lower half": "HSE06, DD-r²SCAN and HISS"}, "the_lower_barrier_on_the_curves_is": {"the hole's": "HSE06, DD-r²SCAN and HISS"}, "the_electron's_capture_is": {"inverted": "HSE06, DD-r²SCAN and HISS"}, "the_hole's_capture_is": {"not inverted": "HSE06, DD-r²SCAN and HISS"}, "range_of_λ_among_the_hybrids_as_percent_of_its_mean": 50}, "atoms_in_HSE06": {"orbital_that_takes_the_carrier": "By Löwdin's projections at x = 0.25 and one k-point, which can make like atoms differ, it has 45% on N7 (mostly p), 6% on N8 (mostly p), 6% on N9 (mostly p) and 6% on N10 (mostly p), and 10% on the half of the atoms that is furthest from the defect.", "bonds_and_near_distances_that_change_most_Å_from_0_to_-1": ["N7–Mg1 2.207 → 2.043", "N7–Ga1 1.956 → 1.905", "N7–Ga2 1.955 → 1.905", "Ga3–N7 1.953 → 1.907", "N1–Mg1 2.007 → 2.037", "N3–Mg1 2.009 → 2.039"], "columns": "atom | place at x = 0, in Å from the defect's middle | move to x = 1, in Å | moments at x = 0 and 1, in μB | Bader charges likewise", "nearest_atoms": ["Mg1 | -0.81 0.47 1.27 | 0.01 -0.01 0.07 | 0.03 0.00 | 1.68 1.69", "Sc1 | 0.81 -0.47 -1.27 | -0.01 0.00 -0.01 | 0.01 0.00 | 1.94 1.94", "N1 | 0.87 -0.50 0.77 | 0.01 -0.01 -0.04 | 0.05 0.00 | -1.84 -1.85", "N2 | -2.47 -0.51 0.69 | 0.01 0.00 -0.02 | 0.03 0.00 | -1.80 -1.80", "N3 | -0.79 2.39 0.69 | 0.00 -0.01 -0.02 | 0.03 0.00 | -1.80 -1.80", "N4 | 2.50 0.51 -1.92 | 0.00 0.00 -0.01 | 0.00 0.00 | -1.74 -1.74", "N5 | 0.81 -2.42 -1.92 | 0.00 0.00 -0.01 | 0.00 0.00 | -1.74 -1.74", "N6 | -0.89 0.51 -1.90 | -0.01 0.00 -0.02 | 0.00 0.00 | -1.75 -1.75", "N7 | -0.79 0.45 3.48 | 0.00 0.00 -0.10 | 0.53 0.00 | -1.46 -1.80", "Ga1 | -0.79 2.35 3.94 | 0.00 -0.07 0.00 | 0.01 0.00 | 1.68 1.68", "Ga2 | -2.44 -0.50 3.94 | 0.07 0.04 0.00 | 0.01 0.00 | 1.68 1.68", "Ga3 | 0.86 -0.50 3.93 | -0.07 0.04 -0.01 | 0.01 0.00 | 1.69 1.69", "N8 | -2.38 -0.47 5.89 | -0.01 0.00 0.01 | 0.06 0.00 | -1.66 -1.69", "N9 | -0.79 2.29 5.89 | 0.00 0.01 0.01 | 0.06 0.00 | -1.66 -1.69", "N10 | 0.81 -0.47 5.89 | 0.01 0.00 0.01 | 0.05 0.00 | -1.66 -1.69"]}, "curves_in_HSE06": {"columns": "x | Q in u½Å | the cell's energy in eV above its own minimum, of Mg_Ga–Sc_Ga(0) | of Mg_Ga–Sc_Ga(-1). Brackets mark a point that the curve leaves out, as one charge's electrons are changing their state there or before it, and a dash one that wasn't obtained.", "points": ["-3.19 | -4.35 | 2.591 | 5.717", "-2.36 | -3.22 | 1.397 | 3.854", "-1.58 | -2.16 | 0.605 | 2.382", "-1.15 | -1.57 | 0.305 | 1.688", "0.00 | 0.00 | 0.000 | 0.393", "0.25 | 0.34 | 0.008 | 0.225", "0.50 | 0.68 | (0.020) | 0.102", "0.75 | 1.02 | (0.018) | 0.026", "1.00 | 1.36 | (0.008) | 0.000", "1.59 | 2.17 | (0.162) | 0.150", "2.16 | 2.95 | (0.626) | 0.619", "2.71 | 3.70 | (1.422) | 1.424", "3.26 | 4.45 | (2.619) | 2.632"]}, "host_crystal": {"primitive_cell_Å": ["3.1839 0.0000 0.0000", "-1.5920 2.7574 0.0000", "0.0000 0.0000 5.1846"], "supercell_matrix": [[3, -1, 1], [-2, -3, 2], [1, -2, -2]], "nearest_image_Å": 12.6, "means_over_directions_in_r²SCAN": {"optical_permittivity": 5.43, "static_permittivity": 9.95, "mean_longitudinal_optical_phonon_meV": 91}, "masses_of_one_band_and_valley_in_HSE06": {"electron": {"density_of_states": 0.2, "harmonic_mean": 0.2}, "hole": {"density_of_states": 1.4, "harmonic_mean": 0.51}}}, "notes_on_the_results": {"notes_with_values_in_HSE06_unless_they_name_another_method": ["In r²SCAN a carrier spread over the cell on relaxing, so there are no values."]}, "run_times": ["HSE06 relaxation and search for lower electronic states in our DFT code, 3 runs (156 atoms): 20 to 26 s each on one H100.", "HSE06 in our DFT code: both charges' relaxations, the points of both curves, and the searches for lower electronic states (156 atoms): 179 s on one H100.", "HSE06 relaxation of the perfect supercell, and band edges in the primitive cell, in our DFT code (156 atoms): 19 s on one H200.", "HSE06 electron–phonon couplings with the band edges in our DFT code (156 atoms): 93 s on one H100.", "DD-r²SCAN in our DFT code: both charges' relaxations, the points of both curves, and the searches for lower electronic states (156 atoms): 293 s on one H100.", "DD-r²SCAN relaxation of the perfect supercell, and band edges in the primitive cell, in our DFT code (156 atoms): 17 s on one H200.", "HISS in our DFT code: both charges' relaxations, the points of both curves, and the searches for lower electronic states (156 atoms): 241 s on one H100.", "HISS relaxation of the perfect supercell, and band edges in the primitive cell, in our DFT code (156 atoms): 28 s on one H200.", "r²SCAN in our DFT code: both charges' relaxations, the points of both curves, and the searches for lower electronic states (156 atoms): 650 s on 32 vCPUs (AMD EPYC 9755).", "r²SCAN relaxation of the perfect supercell, and band edges in the primitive cell, in our DFT code (156 atoms): 12 s on one H200."]}